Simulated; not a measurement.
{"formula": "Ba2AgO2F", "space_group": "R-3m", "property": "band gap", "method": {"name": "HSE06, without phonons or spin–orbit coupling, but for the values that name the coupling", "program": "dft"}, "notes": ["HSE06's band edges were sought on its k-mesh, at points where the ground state's bands lie at or near their edges, and where its own levels pointed to a narrower gap. So a place that symmetry doesn't fix is usually taken from those bands, and is only rough.", "Coordinates of k are in the reciprocal axes of the conventional cell."], "structure": {"cell": {"a": 4.186, "c": 26.774}, "sites": [["Ag", "3a", 0, 0, 0], ["Ba", "6c", 0, 0, 0.2297], ["O", "6c", 0, 0, 0.0757], ["F", "3b", 0, 0, 0.5]], "relaxed_in": "r²SCAN", "starting_structure": "a calculated one from the Alexandria database"}, "values": {"band_gap_eV": 4.08, "gap_type": "indirect", "valence_top_at": "near k = (0.28, 0.28, 1.5)", "conduction_bottom_at": "near k = (0, 0.46, 0.48)", "least_direct_gap_eV": 4.13, "least_direct_gap_at": "near k = (0, 0.46, 0.48)", "band_gap_with_spin_orbit_eV": 4.07}, "ground_state": {"method": "r²SCAN", "program": "dft", "energy_above_hull_meV_per_atom": 50, "band_gap_eV": 3.06, "magnetic_order": "none"}, "notes_on_the_results": {"notes": ["The gap with spin–orbit coupling is HSE06's, less the 0.01 eV that the coupling takes from the gap in r²SCAN on this structure."], "on_the_method": {"known_error": "In our tests on crystals other than halides to which it gave 4 to 6 eV, HSE06 missed 14 measured band gaps by 0.4 eV on average, nearly always too narrow, and 28 edges of absorption by as much, either way."}}, "run_times": {"this_property": ["HSE06 single point with band energies (6 atoms, 49 k-points, bands at 4 k-points): 16 s on 16 vCPUs (AMD EPYC).", "r²SCAN+SOC single point with band energies (6 atoms, 100 k-points, with a search for the band edges over many further k-points): 9 s on 16 vCPUs (AMD EPYC).", "Together these used 6.7 vCPU-minutes.", "Of these, the runs added for a study of the band edges with spin–orbit coupling (methods run: r²SCAN+SOC) used 2.4 vCPU-minutes.", "A calculation may also rest on runs that weren't added for it."]}}